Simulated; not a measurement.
{"formula": "Mo3Ga", "space_group": "Pm-3n", "property": "relaxed structure and ground state", "method": {"name": "LAK", "program": "VASP 6.6.1", "in_general": "The crystal is relaxed with density functional theory in VASP, a plane-wave PAW code, using LAK, a meta-GGA functional, with spin. DFT starts from a learned potential's guess (PET-MAD or PET-OMat) where that lies near the starting structure, and from the starting structure too where the guess goes far. A few collinear magnetic orders are tried wherever a moment survives, and the relaxation keeps the starting symmetry unless such an order lowers it. All this is at 0 K, for perfectly ordered crystals, without zero-point energy, spin–orbit coupling, a Hubbard U or long-range dispersion forces. VASP gives the energies, forces and stresses, and our own optimiser moves the atoms and the cell, with the stress corrected for the finite cutoff."}, "values": {"volume_Å3_per_atom": 15.66, "density_g_per_cm3": 9.48, "formation_energy_eV_per_atom": -0.177, "band_gap_eV": 0.0, "magnetic_order": "none"}, "structure": {"cell": {"a": 5.003}, "sites": [["Mo", "6c", 0.25, 0, 0.5], ["Ga", "2a", 0, 0, 0]], "relaxed_in": "LAK", "starting_structure": "a measured one from the Crystallography Open Database", "before_relaxation": {"space_group": "Pm-3n", "cell": {"a": 4.945}, "sites": [["Mo", "6c", 0.25, 0, 0.5], ["Ga", "2a", 0, 0, 0]]}}, "measured": ["Measured at 300 K: a = 4.945 Å (Routledge et al., Chemistry of Materials, 2021; COD 4003990). The relaxed volume is 3.6% larger."], "notes_on_the_results": {"notes": ["Relaxed Mo₃Ga: space group Pm-3n, 8 atoms in the primitive cell, 15.66 Å³ per atom, 9.48 g/cm³", "Neighbours: Mo has 10 Mo (2 at 2.50 and 8 at 3.06 Å) and 4 Ga at 2.80 Å. Ga has 12 Mo at 2.80 Å [icosahedron].", "Formation energy: −0.177 eV per atom, from bcc Mo (space group Im-3m) and α-Ga (space group Cmce).", "Magnetism: no moments. No lower state came from starting with parallel spins.", "Band gap (LAK): none, so it is a metal. The density of states at the Fermi level, averaged over about 0.1 eV, is 0.47 per eV per atom."]}, "run_times": {"this_calculation": ["VASP, LAK single point, 4 runs (8 atoms): from 88 s (256 k-points, light settings) to 3.2 min (500 k-points) on 4 vCPUs, summing to 9.7 min.", "The learned potential PET-OMat, finite-difference Hessian to precondition DFT's relaxation (8 atoms): 8 s on 4 vCPUs (Intel Xeon).", "VASP, LAK relaxation (8 atoms, 256 k-points, 3 steps): 7.9 min on 4 vCPUs (AMD EPYC).", "VASP, LAK single point with band energies (8 atoms, 500 k-points, bands at 44 k-points): 7.2 min on 4 vCPUs (AMD EPYC).", "Together these used 1.7 vCPU-hours."]}}